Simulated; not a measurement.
{"formula": "NiVTe4", "space_group": "C2/m", "property": "relaxed structure and formation energy", "method": {"name": "r²SCAN+rVV10", "program": "dft", "known_error": "On layered crystals in our tests, it missed measured formation enthalpies by 0.08 eV per atom and volumes by 1.9% on average. Its competing phases and elements may have used any of our builds. Put on one zero, their energies agreed within 0.13 meV per atom in nine of ten, but about one magnetic run in fifty ended in another state."}, "notes": ["A learned potential took the relaxation's first steps, and DFT finished it. No distortion of lower symmetry was looked for, except any that an order of spins or orbitals brings, so the crystal may be unstable against one.", "The values with spin–orbit coupling rest on a further run, with no atom moved and the spins started along c. All the others leave it out.", "The hull is built from a list of measured and predicted phases of these elements, in the same method. Most of those were relaxed by a learned potential and then loosely by DFT, which in a few left the potential's cell as it was.", "In our tests the cohesive energies of 22 transition metals missed by 0.4 eV per atom on average, and a compound carries its elements' errors in proportion.", "The states at the Fermi level are averaged over about 0.1 eV.", "A label such as Te1 counts that element's sites, in the structure's order.", "The formation energy is relative to ferromagnetic fcc Ni, bcc V and trigonal Te.", "Our list of phases has no other structure of this formula, so none was compared.", "r²SCAN+rVV10 can give a metal moments that are too large, or that the real one lacks, and can choose the wrong order."], "values": {"formation_energy_eV_per_atom": -0.3, "energy_above_hull_meV_per_atom": 96, "cohesive_energy_eV_per_atom": 3.61, "band_gap_eV": 0.0, "states_at_fermi_level_per_eV_per_atom": 0.39, "unenhanced_sommerfeld_coefficient_mJ_per_K2_per_mol_of_atoms": 0.93, "density_g_per_cm3": 6.86, "volume_Å3_per_atom": 25.0, "magnetic_order": "antiferromagnetic", "kind_of_order_is_decided_in_this_method": true, "net_moment_μB_per_formula_unit": 0.0, "formation_energy_with_spin_orbit_eV_per_atom": -0.302, "band_gap_with_spin_orbit_eV": 0.0, "states_at_fermi_level_with_spin_orbit_per_eV_per_atom": 0.42, "dimensions_of_bonding": 2, "is_polar": false, "nearest_neighbours_Å": {"Ni–Te": 2.57, "V–Te": 2.69}, "neighbours": {"Ni": "6 Te (4 at 2.57 and 2 at 2.62 Å) [NiTe₆ octahedron]", "V": "6 Te (4 at 2.69 and 2 at 2.71 Å) [VTe₆ octahedron, angles 84 to 96°]", "Te1": "1 Ni at 2.62 Å and 2 V at 2.69 Å", "Te2": "2 Ni at 2.57 Å and 1 V at 2.71 Å"}, "shortest_distances_of_other_pairs_Å": {"Ni–Ni": 3.72, "V–V": 3.72, "Ni–V": 3.87}, "lowest_mixture_of_other_formulas": [{"formula": "NiTe2", "space_group": "P-3m1", "share_of_atoms": 0.5, "formation_energy_eV_per_atom": -0.245, "structure_is_from": "the Materials Project"}, {"formula": "VTe2", "space_group": "Pa-3", "share_of_atoms": 0.5, "formation_energy_eV_per_atom": -0.547, "structure_is_by_analogy": true}], "energy_above_that_mixture_meV_per_atom": 96}, "structure": {"cell": {"a": 13.456, "b": 3.717, "c": 6.79, "beta": 117.93}, "sites": [["Ni", "2a", 0, 0, 0], ["V", "2d", 0, 0.5, 0.5], ["Te", "4i", 0.1263, 0, 0.8005], ["Te", "4i", 0.3815, 0, 0.7316]], "relaxed_in": "r²SCAN+rVV10", "before_relaxation": {"source": "a calculated one from the Alexandria database", "space_group": "C2/m", "cell": {"a": 13.746, "b": 3.735, "c": 6.707, "beta": 117.93}, "sites": [["Ni", "2a", 0, 0, 0], ["V", "2d", 0, 0.5, 0.5], ["Te", "4i", 0.1261, 0, 0.8005], ["Te", "4i", 0.3799, 0, 0.725]]}}, "notes_on_the_results": {"notes": ["Through its 6 Te, Ni shares edges with 2 Ni and 4 V. Through its 6 Te, V shares edges with 4 Ni and 2 V.", "The strongest bonds, judged by their lengths, form layers, and the shortest contact between those is Te–Te at 3.66 Å."]}, "run_times": {"relaxation_and_ground_state": ["The learned potential PET-OMat, first guess at the structure, which DFT may not use (6 atoms): 13 s on 4 vCPUs (AMD EPYC).", "r²SCAN+rVV10 single point, 2 runs (6 atoms): 9 s (240 k-points, light settings) and 17 s (72 k-points, spin-polarised) on 4 vCPUs (AMD EPYC).", "r²SCAN+rVV10 single point, 15 runs (spin-polarised, light settings): from 7 s (6 atoms, 240 k-points) to 37 s (24 atoms, 72 k-points) on 16 vCPUs (AMD EPYC), summing to 3.6 min.", "r²SCAN+rVV10 relaxation, 5 runs (spin-polarised): from 28 s (6 atoms, 288 k-points, 9 steps) to 81 s (12 atoms, 384 k-points, 6 steps) on 16 vCPUs (AMD EPYC), summing to 4.2 min.", "r²SCAN+rVV10 single point with band energies (12 atoms, 384 k-points, bands at 236 k-points, spin-polarised): 51 s on 16 vCPUs (AMD EPYC).", "r²SCAN+rVV10 single point with density of states (12 atoms, 100 k-points, 800-point k-mesh for the density of states, spin-polarised): 28 s on 16 vCPUs (AMD EPYC).", "r²SCAN+rVV10+SOC single point with density of states (12 atoms, 100 k-points, 800-point k-mesh for the density of states): 1.8 min on 16 vCPUs (AMD EPYC).", "Together these used 2.9 vCPU-hours."]}}